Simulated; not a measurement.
{"material": "P-3m1 Co₂AlSi₂(0001) on R-3m PdCoO₂(01-12)", "family": "joints between two conductors", "design": {"substrate": "PdCoO2", "film": "Co2AlSi2", "fit": 1}, "method": "One abrupt interface between two stoichiometric slabs in vacuum, at 0 K, with the film strained to the substrate. Indices are on the axes of each space group's standard setting. Each crystal was relaxed beforehand in r²SCAN+rVV10 in VASP. The learned potential PET-MAD ranked its faces and endings, and with D3 chose the arrangement, and but for magnetic metals and some other magnets set the film's thinning and inner displacements and each slab's far face, which DFT holds as they are. r²SCAN+rVV10 in our DFT code (PAW, 480 eV, dipole correction) relaxed up to 6 Å on each side of the interface, and the same atoms of each slab alone, for up to three pairs of endings. The values are those of the pair with the highest work of separation less the cost of its two cuts, which is the potential's less what the bare slabs gain in DFT.", "check_against_measurements": {"summary": "The works were compared with published values for 30 pairs. The 6 pairs of solid elements, whose values rest on estimated surface energies, were 0.27 J/m² off (root mean square), but the 24 of a metal on a carbide, nitride or boride, mostly measured as liquid drops and then raised by 28% (the median by which the solid metals' calculated surface energies exceed their liquids' measured surface tensions), were 1.3 J/m² too high on average, and their differences hardly beat predicting none (1.15 against 1.26 J/m²). The work functions of 41 faces, nearly all of elements, were 0.31 eV off, and 0.11 eV too low on average. Works between other compounds, and the distance, are unchecked. About a fifth of the library was added after this comparison: most of its magnets, ordered alloys and semimetals, every crystal of over 24 atoms, and those with Pr, Nd or a noble gas.", "properties": {"work of separation": {"bar": "missed, with an error in a change of 1.18 J/m², against a bar of 0.45 and 1.44 for predicting no change", "least_change_taken_as_resolved": "1.45 J/m²"}, "contact potential": {"bar": "missed, with an error in a change of 0.41 eV, against a bar of 0.30 and 0.82 for predicting no change", "least_change_taken_as_resolved": "0.45 eV"}}}, "warnings": ["Nothing tests how far the two crystals would react in time, or whether this interface could be grown. Other faces, endings or oxygen contents can give very different values."], "substrate": {"formula": "PdCoO2", "space_group": "R-3m", "lattice_lengths_A": [2.817, 2.817, 17.74], "face": "(01-12)", "cells_in_the_ending": 1, "outer_planes_before_relaxing": "O, PdCo at 0.5 Å, O at 1.1 Å, O at 2.4 Å", "on_the_relaxed_bare_face": "each element's outermost atom lies at a depth of 0.0 Å for O, 0.5 Å for Co and 0.6 Å for Pd", "bare_work_function_eV": 5.02}, "film": {"formula": "Co2AlSi2", "space_group": "P-3m1", "lattice_lengths_A": [3.884, 3.884, 4.58], "face": "(0001)", "cells_in_the_ending": 1, "outer_planes_before_relaxing": "Si, Co at 0.9 Å, Al at 1.6 Å, Co at 2.3 Å", "on_the_relaxed_bare_face": "each element's outermost atom lies at a depth of 0.0 Å for Si, 0.8 Å for Co and 1.5 Å for Al", "note": "The lattice lengths are the unstrained crystal's, and the bare levels the strained film's.", "bare_work_function_eV": 5.07}, "fit": "8 cells of Co₂AlSi₂(0001) on 6 of PdCoO₂(01-12), with [1-100] along [20-2-1], in 103.7 Å² and 240 atoms; the film is strained by +0.8% and −1.6% in the plane and +0.4% along its normal", "values": {"work_of_separation_J_per_m2": 2.1, "shortest_distance_across_A": 1.7, "contact_potential_eV": 0.05}, "standard_errors": {}, "definitions": {"work_of_separation_J_per_m2": "The energy to part the interface into two relaxed slabs, with the film still strained.", "shortest_distance_across_A": "The shortest distance between an atom of the substrate and one of the film.", "contact_potential_eV": "The film's work function less the substrate's, on the bare faces that join."}, "search": ["the learned potential PET-MAD, with D3's dispersion, relaxed 32 placings, and has a work of separation of 2.47 J/m² for this one", "PdCoO₂ ends, before relaxing and in one cell of its face, in O, PdCo at 0.5 Å, O at 1.1 Å, O at 2.4 Å", "Co₂AlSi₂ ends, before relaxing and in one cell of its face, in Si, Co at 0.9 Å, Al at 1.6 Å, Co at 2.3 Å"], "other_endings": [], "bonding": "shortest distance across 1.70 Å (Si–O, the film's atom first); contacts within 1.17 times their covalent radii and 0.7 Å of both atoms' shortest: Si–O 4.8 per nm² at 1.70–1.80 Å, Co–O 1.0 per nm² at 1.94 Å, Si–Co 2.9 per nm² at 2.18–2.35 Å, Si–Pd 4.8 per nm² at 2.30–2.52 Å, Co–Co 1.9 per nm² at 2.77–2.86 Å, Co–Pd 1.9 per nm² at 2.88–2.99 Å", "structure": {"cell_A": [[2.817, 6.133, 0.0], [-14.085, 6.133, 0.0], [0.0, 0.0, 38.4]], "symbols": "O Co Pd O O Co Pd O O Co Pd O O Co Pd O O Co Pd O O Co Pd O O Co Pd O O Co Pd O O Co Pd O O Co Pd O O Co Pd O O Co Pd O O Co Pd O O Co Pd O O Co Pd O O Co Pd O O Co Pd O O Co Pd O O Co Pd O O Co Pd O O Co Pd O O Co Pd O O Co Pd O O Co Pd O O Co Pd O O Co Pd O O Co Pd O O Co Pd O O Co Pd O O Co Pd O Si Co Al Co Si Si Co Al Co Si Si Co Al Co Si Si Co Al Co Si Si Co Al Co Si Si Co Al Co Si Si Co Al Co Si Si Co Al Co Si Si Co Al Co Si Si Co Al Co Si Si Co Al Co Si Si Co Al Co Si Si Co Al Co Si Si Co Al Co Si Si Co Al Co Si Si Co Al Co Si Si Co Al Co Si Si Co Al Co Si Si Co Al Co Si Si Co Al Co Si Si Co Al Co Si Si Co Al Co Si Si Co Al Co Si Si Co Al Co Si", "substrate_atoms": 120, "positions_from_the_learned_potential_A": [[-9.86, 8.5, 7.13], [-11.27, 9.54, 7.67], [-9.86, 6.62, 7.7], [-9.86, 10.77, 8.11], [-11.27, 9.18, 9.47], [-9.86, 10.32, 9.98], [-11.27, 7.25, 10.01], [-11.27, 11.46, 10.51], [-9.86, 9.83, 11.81], [-11.27, 10.97, 12.34], [-9.86, 7.91, 12.34], [-12.68, 5.98, 12.86], [-11.28, 10.48, 14.16], [-9.86, 11.62, 14.68], [-11.29, 8.56, 14.67], [-11.29, 6.65, 15.19], [-9.82, 11.06, 16.47], [-11.29, 6.09, 17.11], [-9.86, 9.12, 17.04], [-9.87, 7.2, 17.7], [-7.04, 8.5, 7.13], [-8.45, 9.54, 7.67], [-7.04, 6.62, 7.7], [-9.86, 4.63, 8.11], [-8.45, 9.18, 9.47], [-7.04, 10.32, 9.98], [-8.45, 7.25, 10.01], [-11.27, 5.32, 10.51], [-7.04, 9.83, 11.81], [-8.45, 10.97, 12.34], [-7.04, 7.91, 12.34], [-9.86, 5.98, 12.85], [-8.45, 10.5, 14.15], [-9.88, 5.52, 14.67], [-8.45, 8.57, 14.69], [-8.46, 6.65, 15.22], [-9.89, 5.04, 16.49], [-8.49, 6.12, 17.02], [-7.04, 9.27, 17.04], [-7.11, 7.29, 17.55], [-4.23, 8.5, 7.13], [-5.63, 9.54, 7.67], [-4.22, 6.62, 7.7], [-7.04, 4.63, 8.11], [-5.63, 9.18, 9.47], [-7.04, 4.19, 9.98], [-5.63, 7.25, 10.01], [-8.45, 5.32, 10.51], [-7.04, 3.7, 11.81], [-8.45, 4.84, 12.34], [-4.23, 7.91, 12.34], [-7.04, 5.98, 12.86], [-8.45, 4.36, 14.16], [-7.04, 5.5, 14.69], [-5.63, 8.57, 14.69], [-5.64, 6.64, 15.24], [-7.06, 5.01, 16.5], [-5.68, 6.11, 17.12], [-7.0, 3.06, 17.06], [-4.22, 7.21, 17.64], [-4.23, 2.37, 7.13], [-5.63, 3.41, 7.67], [-1.41, 6.62, 7.7], [-4.22, 4.63, 8.11], [-5.63, 3.05, 9.47], [-4.23, 4.19, 9.98], [-2.82, 7.25, 10.01], [-5.63, 5.32, 10.51], [-4.22, 3.7, 11.81], [-5.63, 4.84, 12.34], [-1.41, 7.91, 12.34], [-4.22, 5.98, 12.87], [-5.63, 4.37, 14.16], [-4.22, 5.52, 14.7], [-2.81, 8.56, 14.67], [-2.8, 6.65, 15.25], [-4.23, 5.04, 16.52], [-2.79, 6.08, 17.1], [-4.19, 3.11, 16.91], [-1.36, 7.29, 17.62], [-12.68, 8.5, 7.13], [0.0, 3.41, 7.67], [-12.67, 6.62, 7.7], [1.41, 4.63, 8.11], [0.0, 3.05, 9.47], [1.41, 4.19, 9.98], [0.0, 1.12, 10.01], [0.0, 5.32, 10.51], [1.41, 3.7, 11.81], [-0.0, 4.84, 12.34], [-12.68, 7.91, 12.34], [1.41, 5.98, 12.88], [-0.01, 4.35, 14.17], [1.4, 5.48, 14.71], [-0.02, 2.41, 14.74], [-0.02, 0.48, 15.27], [1.38, 4.92, 16.55], [-11.25, 12.06, 17.06], [1.37, 3.01, 17.13], [-12.79, 7.18, 17.66], [-1.41, 2.37, 7.13], [-2.82, 3.41, 7.67], [1.41, 6.62, 7.7], [-1.41, 4.63, 8.11], [-2.82, 3.05, 9.47], [-1.41, 4.19, 9.98], [0.0, 7.25, 10.01], [-2.82, 5.32, 10.51], [-1.41, 3.7, 11.81], [-2.82, 4.84, 12.34], [-1.41, 1.77, 12.34], [-1.41, 5.98, 12.87], [-2.8, 4.37, 14.17], [-1.39, 5.51, 14.71], [-2.78, 2.42, 14.67], [0.03, 6.65, 15.25], [-1.37, 5.04, 16.53], [0.03, 6.06, 17.21], [-1.4, 3.12, 17.25], [-1.28, 1.02, 17.96], [-3.13, 8.27, 31.27], [-3.72, 2.39, 30.53], [-5.01, 4.19, 29.85], [-3.13, 8.28, 28.98], [-3.72, 2.41, 28.18], [-3.13, 8.28, 26.75], [-3.72, 2.41, 25.91], [-5.01, 4.2, 25.16], [-3.14, 8.29, 24.42], [-3.72, 2.43, 23.57], [-3.12, 8.29, 22.21], [-3.68, 2.42, 21.31], [-4.99, 4.19, 20.56], [-3.16, 8.32, 20.01], [-3.94, 2.21, 19.01], [0.39, 6.74, 31.27], [-0.2, 0.86, 30.53], [-1.49, 2.65, 29.85], [0.39, 6.74, 28.98], [-0.2, 0.88, 28.18], [0.39, 6.74, 26.75], [-0.2, 0.87, 25.91], [-1.49, 2.67, 25.16], [0.39, 6.76, 24.42], [-0.21, 0.89, 23.57], [0.4, 6.77, 22.15], [-0.19, 0.91, 21.31], [-1.5, 2.68, 20.52], [0.37, 6.74, 19.84], [0.13, 1.01, 19.0], [-2.77, 4.44, 31.27], [-0.55, 4.69, 30.53], [-1.84, 6.49, 29.85], [-2.78, 4.44, 28.98], [-0.55, 4.71, 28.18], [-2.78, 4.44, 26.75], [-0.55, 4.71, 25.91], [-1.84, 6.5, 25.16], [-2.78, 4.46, 24.42], [-0.57, 4.72, 23.58], [-2.77, 4.43, 22.13], [-0.56, 4.72, 21.33], [-1.87, 6.46, 20.59], [-2.79, 4.49, 19.64], [-0.51, 4.65, 19.02], [-10.17, 11.34, 31.27], [-10.76, 5.46, 30.53], [-12.05, 7.25, 29.85], [-10.17, 11.34, 28.98], [-10.77, 5.48, 28.18], [-10.17, 11.34, 26.75], [-10.76, 5.47, 25.91], [-12.05, 7.27, 25.16], [-10.18, 11.36, 24.42], [-10.76, 5.49, 23.59], [-10.17, 11.36, 22.19], [-10.75, 5.48, 21.35], [-11.98, 7.28, 20.63], [-10.23, 11.36, 19.92], [-10.9, 5.26, 19.11], [0.75, 2.91, 31.27], [-11.11, 9.29, 30.53], [1.68, 4.95, 29.85], [0.74, 2.91, 28.98], [-11.12, 9.31, 28.18], [0.75, 2.91, 26.75], [-11.11, 9.31, 25.91], [1.68, 4.97, 25.16], [0.74, 2.92, 24.42], [-11.12, 9.31, 23.58], [0.73, 2.92, 22.18], [-11.1, 9.29, 21.35], [1.68, 5.0, 20.64], [0.77, 2.97, 19.9], [-11.17, 9.49, 19.02], [-6.65, 9.81, 31.27], [-7.24, 3.93, 30.53], [-8.53, 5.72, 29.85], [-6.65, 9.81, 28.98], [-7.24, 3.94, 28.18], [-6.65, 9.81, 26.75], [-7.24, 3.94, 25.91], [-8.53, 5.73, 25.16], [-6.66, 9.82, 24.42], [-7.25, 3.96, 23.61], [-6.65, 9.83, 22.19], [-7.27, 3.95, 21.4], [-8.55, 5.75, 20.52], [-6.67, 9.82, 19.87], [-7.27, 3.99, 19.14], [-9.82, 7.51, 31.27], [-7.59, 7.76, 30.53], [-8.88, 9.55, 29.85], [-9.82, 7.51, 28.98], [-7.6, 7.78, 28.18], [-9.82, 7.51, 26.75], [-7.59, 7.77, 25.91], [-8.89, 9.57, 25.16], [-9.83, 7.52, 24.42], [-7.6, 7.78, 23.59], [-9.81, 7.5, 22.15], [-7.62, 7.76, 21.36], [-8.91, 9.54, 20.61], [-9.76, 7.55, 19.64], [-7.47, 7.84, 19.11], [-6.3, 5.97, 31.27], [-4.07, 6.23, 30.53], [-5.36, 8.02, 29.85], [-6.3, 5.98, 28.98], [-4.07, 6.24, 28.18], [-6.3, 5.98, 26.75], [-4.07, 6.24, 25.91], [-5.36, 8.03, 25.16], [-6.3, 5.99, 24.42], [-4.08, 6.24, 23.59], [-6.31, 5.95, 22.2], [-4.07, 6.21, 21.37], [-5.38, 8.03, 20.69], [-6.28, 5.95, 19.91], [-4.16, 6.31, 19.1]], "relaxed_positions_A": [[-9.86, 8.5, 7.13], [-11.27, 9.54, 7.67], [-9.86, 6.62, 7.7], [-9.86, 10.77, 8.11], [-11.27, 9.18, 9.47], [-9.86, 10.32, 9.98], [-11.27, 7.25, 10.01], [-11.27, 11.46, 10.51], [-9.86, 9.83, 11.81], [-11.27, 10.97, 12.34], [-9.86, 7.91, 12.34], [-12.68, 5.98, 12.86], [-11.28, 10.47, 14.15], [-9.86, 11.61, 14.68], [-11.3, 8.54, 14.64], [-11.29, 6.64, 15.17], [-9.81, 11.04, 16.46], [-11.27, 6.05, 17.12], [-9.89, 9.1, 17.0], [-9.88, 7.2, 17.65], [-7.04, 8.5, 7.13], [-8.45, 9.54, 7.67], [-7.04, 6.62, 7.7], [-9.86, 4.63, 8.11], [-8.45, 9.18, 9.47], [-7.04, 10.32, 9.98], [-8.45, 7.25, 10.01], [-11.27, 5.32, 10.51], [-7.04, 9.83, 11.81], [-8.45, 10.97, 12.34], [-7.04, 7.91, 12.34], [-9.86, 5.98, 12.85], [-8.45, 10.49, 14.14], [-9.87, 5.51, 14.66], [-8.45, 8.56, 14.67], [-8.46, 6.64, 15.21], [-9.87, 5.03, 16.46], [-8.5, 6.12, 17.02], [-7.04, 9.26, 16.97], [-7.12, 7.32, 17.52], [-4.23, 8.5, 7.13], [-5.63, 9.54, 7.67], [-4.22, 6.62, 7.7], [-7.04, 4.63, 8.11], [-5.63, 9.18, 9.47], [-7.04, 4.19, 9.98], [-5.63, 7.25, 10.01], [-8.45, 5.32, 10.51], [-7.04, 3.7, 11.81], [-8.45, 4.84, 12.34], [-4.23, 7.91, 12.34], [-7.04, 5.98, 12.86], [-8.45, 4.36, 14.16], [-7.04, 5.5, 14.69], [-5.63, 8.55, 14.68], [-5.63, 6.64, 15.24], [-7.07, 5.0, 16.5], [-5.68, 6.1, 17.13], [-7.02, 3.05, 17.06], [-4.22, 7.18, 17.64], [-4.23, 2.37, 7.13], [-5.63, 3.41, 7.67], [-1.41, 6.62, 7.7], [-4.22, 4.63, 8.11], [-5.63, 3.05, 9.47], [-4.23, 4.19, 9.98], [-2.82, 7.25, 10.01], [-5.63, 5.32, 10.51], [-4.22, 3.7, 11.81], [-5.63, 4.84, 12.34], [-1.41, 7.91, 12.34], [-4.22, 5.98, 12.87], [-5.63, 4.36, 14.16], [-4.22, 5.51, 14.7], [-2.82, 8.55, 14.66], [-2.8, 6.64, 15.24], [-4.24, 5.01, 16.52], [-2.78, 6.05, 17.11], [-4.19, 3.08, 16.89], [-1.35, 7.28, 17.62], [-12.68, 8.5, 7.13], [0.0, 3.41, 7.67], [-12.67, 6.62, 7.7], [1.41, 4.63, 8.11], [0.0, 3.05, 9.47], [1.41, 4.19, 9.98], [0.0, 1.12, 10.01], [0.0, 5.32, 10.51], [1.41, 3.7, 11.81], [0.0, 4.84, 12.34], [-12.68, 7.91, 12.34], [1.41, 5.98, 12.88], [-0.01, 4.33, 14.17], [1.4, 5.47, 14.71], [-0.02, 2.4, 14.73], [-0.02, 0.46, 15.26], [1.39, 4.9, 16.54], [-11.24, 12.04, 17.06], [1.37, 2.97, 17.08], [-12.78, 7.16, 17.64], [-1.41, 2.37, 7.13], [-2.82, 3.41, 7.67], [1.41, 6.62, 7.7], [-1.41, 4.63, 8.11], [-2.82, 3.05, 9.47], [-1.41, 4.19, 9.98], [0.0, 7.25, 10.01], [-2.82, 5.32, 10.51], [-1.41, 3.7, 11.81], [-2.82, 4.84, 12.34], [-1.41, 1.77, 12.34], [-1.41, 5.98, 12.87], [-2.81, 4.35, 14.17], [-1.39, 5.5, 14.7], [-2.78, 2.4, 14.66], [0.03, 6.63, 15.25], [-1.38, 5.01, 16.51], [0.04, 6.02, 17.22], [-1.39, 3.1, 17.25], [-1.24, 1.01, 17.92], [-3.13, 8.26, 31.33], [-3.72, 2.38, 30.58], [-5.01, 4.17, 29.9], [-3.14, 8.26, 29.03], [-3.73, 2.4, 28.24], [-3.13, 8.26, 26.8], [-3.72, 2.39, 25.97], [-5.02, 4.19, 25.22], [-3.14, 8.28, 24.47], [-3.72, 2.41, 23.61], [-3.12, 8.28, 22.26], [-3.68, 2.41, 21.36], [-4.99, 4.18, 20.61], [-3.16, 8.31, 20.05], [-3.93, 2.21, 19.04], [0.39, 6.73, 31.33], [-0.2, 0.85, 30.58], [-1.49, 2.64, 29.9], [0.39, 6.73, 29.03], [-0.2, 0.86, 28.24], [0.39, 6.73, 26.8], [-0.2, 0.86, 25.97], [-1.49, 2.65, 25.22], [0.38, 6.75, 24.47], [-0.21, 0.88, 23.61], [0.39, 6.76, 22.2], [-0.2, 0.9, 21.34], [-1.5, 2.67, 20.55], [0.34, 6.73, 19.88], [0.13, 0.99, 19.01], [-2.78, 4.43, 31.33], [-0.55, 4.68, 30.58], [-1.84, 6.47, 29.9], [-2.78, 4.43, 29.03], [-0.56, 4.7, 28.24], [-2.78, 4.43, 26.8], [-0.55, 4.69, 25.97], [-1.85, 6.49, 25.22], [-2.79, 4.45, 24.47], [-0.57, 4.7, 23.62], [-2.77, 4.42, 22.18], [-0.57, 4.69, 21.37], [-1.87, 6.46, 20.64], [-2.79, 4.48, 19.69], [-0.52, 4.64, 19.05], [-10.17, 11.33, 31.33], [-10.76, 5.45, 30.58], [-12.05, 7.24, 29.9], [-10.18, 11.33, 29.03], [-10.77, 5.46, 28.24], [-10.17, 11.33, 26.8], [-10.76, 5.46, 25.97], [-12.06, 7.25, 25.22], [-10.18, 11.34, 24.47], [-10.77, 5.48, 23.62], [-10.18, 11.35, 22.23], [-10.76, 5.46, 21.36], [-11.98, 7.27, 20.65], [-10.25, 11.35, 19.95], [-10.95, 5.22, 19.1], [0.74, 2.89, 31.33], [-11.11, 9.28, 30.58], [1.68, 4.94, 29.9], [0.74, 2.9, 29.03], [-11.12, 9.3, 28.24], [0.74, 2.9, 26.8], [-11.12, 9.29, 25.97], [1.68, 4.95, 25.22], [0.73, 2.91, 24.47], [-11.12, 9.29, 23.62], [0.72, 2.9, 22.22], [-11.1, 9.27, 21.37], [1.66, 4.98, 20.69], [0.77, 2.95, 19.91], [-11.17, 9.51, 19.02], [-6.65, 9.79, 31.33], [-7.24, 3.92, 30.58], [-8.53, 5.71, 29.9], [-6.66, 9.8, 29.03], [-7.25, 3.93, 28.24], [-6.65, 9.8, 26.8], [-7.24, 3.93, 25.97], [-8.54, 5.72, 25.22], [-6.66, 9.81, 24.47], [-7.26, 3.94, 23.64], [-6.66, 9.82, 22.22], [-7.27, 3.95, 21.43], [-8.56, 5.74, 20.53], [-6.68, 9.79, 19.88], [-7.26, 3.95, 19.16], [-9.82, 7.49, 31.33], [-7.59, 7.75, 30.58], [-8.88, 9.54, 29.9], [-9.83, 7.5, 29.03], [-7.6, 7.76, 28.24], [-9.82, 7.5, 26.8], [-7.6, 7.76, 25.97], [-8.89, 9.55, 25.22], [-9.83, 7.51, 24.47], [-7.61, 7.77, 23.63], [-9.82, 7.48, 22.19], [-7.63, 7.74, 21.39], [-8.92, 9.51, 20.63], [-9.74, 7.55, 19.55], [-7.43, 7.78, 19.13], [-6.3, 5.96, 31.33], [-4.07, 6.22, 30.58], [-5.36, 8.01, 29.9], [-6.3, 5.96, 29.03], [-4.08, 6.23, 28.24], [-6.3, 5.96, 26.8], [-4.07, 6.23, 25.97], [-5.37, 8.02, 25.22], [-6.31, 5.98, 24.47], [-4.08, 6.22, 23.63], [-6.32, 5.94, 22.23], [-4.07, 6.2, 21.41], [-5.38, 8.02, 20.72], [-6.28, 5.93, 19.92], [-4.14, 6.31, 19.13]], "largest_force_eV_per_A": 0.027}, "run_times": ["structure search with the learned potential PET-MAD and D3 (240 atoms): 644 s on 16 vCPUs (AMD EPYC).", "r²SCAN+rVV10 relaxation of a slab in our DFT code, 3 runs (120 to 240 atoms): 126 to 1,926 s each on 16 vCPUs (Intel Xeon).", "r²SCAN+rVV10 single point of a slab in our DFT code, 3 runs (120 to 240 atoms): 100 to 673 s each on 16 vCPUs (Intel Xeon)."]}